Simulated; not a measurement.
{"formula": "Pb2CdTeO6", "space_group": "C2/c", "property": "effective masses", "method": {"name": "r²SCAN without spin–orbit coupling or phonons, as the bare bands' conductivity masses, averaged over each edge's carriers at 300 K", "program": "The DFT code and BoltzTraP2 26.3.1", "known_error": "In our tests against HSE06 with spin–orbit coupling, r²SCAN's mean masses were 8% off for the electrons of 12 semiconductors and 13% off for the holes of nine, which were mostly too light."}, "notes": ["A carrier's mass is the harmonic mean over directions.", "The distance to the next band is the least at one k-point, among the states within 0.1 eV of the edge.", "Spin–orbit coupling on its heavy atoms can change the masses markedly.", "Coordinates of k are in the reciprocal axes of the conventional cell.", "The remaining notes are on the crystal's structure and ground state.", "The gap of an oxide of Zn, Cd, In or tetravalent Sn in r²SCAN is often half the real one."], "values": {"electron_mass_mₑ": 0.9, "electron_masses_by_direction_mₑ": {"along b": 0.75, "at 8° from a": 0.82, "at 8° from the normal to the ab plane": 1.3}, "electron_density_of_states_mass_mₑ": 0.94, "effective_density_of_conduction_states_at_300_K_per_cm3": 2.3e+19, "conduction_bottom_at": "Γ", "distance_to_the_next_conduction_band_eV": 0.67, "hole_mass_mₑ": 2.6, "hole_masses_by_direction_mₑ": {"along b": 1.6, "at 5° from a": 2.8, "at 5° from the normal to the ab plane": 5.9}, "hole_density_of_states_mass_mₑ": 8.3, "effective_density_of_valence_states_at_300_K_per_cm3": 6e+20, "valence_top_at": "zone-boundary point k = (0.5, 0.5, −0.5)", "distance_to_the_next_valence_band_eV": 0.0}, "structure": {"cell": {"a": 10.112, "b": 5.728, "c": 10.21, "beta": 107.28}, "sites": [["Pb", "8f", 0.1294, 0.2304, 0.6219], ["Cd", "4e", 0, 0.2552, 0.25], ["Te", "4c", 0.25, 0.25, 0], ["O", "8f", 0.0992, 0.1992, 0.0785], ["O", "8f", 0.1553, 0.05, 0.8493], ["O", "8f", 0.1642, 0.4733, 0.3998]], "relaxed_in": "r²SCAN", "starting_structure": "a calculated one from the Open Quantum Materials Database"}, "ground_state": {"method": "r²SCAN", "program": "dft", "energy_above_hull_meV_per_atom": 5, "magnetic_order": "none"}, "run_times": {"this_property": ["r²SCAN single point with band energies, 5 runs (20 atoms, 32 k-points): from 11 s (bands at 60 k-points) to 27 s (bands at 320 k-points) on 16 vCPUs (AMD EPYC), summing to 1.8 min.", "r²SCAN single point with band energies (20 atoms, 32 k-points, bands at 1 k-point): 12 s on 4 vCPUs (AMD EPYC).", "BoltzTraP2, band interpolation and Boltzmann transport (20 atoms, 6 bands, 580 irreducible k-points): 11 s on 4 vCPUs (Intel Xeon).", "Together these used 30 vCPU-minutes."]}}